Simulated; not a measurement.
{"formula": "VPt6Zn", "space_group": "P4/mmm", "property": "plasma frequency and Fermi velocity", "method": {"name": "r²SCAN", "program": "The DFT code and BoltzTraP2 26.3.1", "known_error": "In our tests on 28 metals, its plasma frequencies missed the measured ones by 13% in the median and were mostly too high, most of all in the magnets Fe and FeSn, at 1.7 and 2.6 times the measured."}, "notes": ["BoltzTraP2 interpolated the bands from 1467 irreducible k-points. The sums over the Fermi surface are at 300 K, without spin–orbit coupling. The plasma frequency is Drude's, unscreened. All electrons are taken to have one mean free path λ, which isn't calculated. Correlations that make electrons heavier are left out.", "These are the figures of the magnetic order that is given, and can change much with that order.", "The remaining notes are on the crystal's structure and ground state.", "r²SCAN can give a metal moments that are too large, or that the real one lacks, and can choose the wrong order."], "caution": "The crystal's structure or ground state is in some doubt; see the notes after the results.", "structure": {"cell": {"a": 3.895, "c": 7.763}, "sites": [["V", "1a", 0, 0, 0], ["Pt", "1c", 0.5, 0.5, 0], ["Pt", "1d", 0.5, 0.5, 0.5], ["Pt", "4i", 0, 0.5, 0.2458], ["Zn", "1b", 0, 0, 0.5]], "relaxed_in": "r²SCAN", "starting_structure": "a calculated one from the Alexandria database"}, "values": {"plasma_frequency_eV": 4.09, "rms_fermi_velocity_1e5_m_per_s": 3.44, "resistivity_times_mean_free_path_1e-16_ohm_m2": 10.8, "lowest_plasma_frequency_eV": 3.19, "highest_plasma_frequency_eV": 4.47, "resistivity_times_mean_free_path_along_best_axis_1e-16_ohm_m2": 9.22, "resistivity_times_mean_free_path_along_worst_axis_1e-16_ohm_m2": 16.8}, "ground_state": {"method": "r²SCAN", "program": "dft", "energy_above_hull_meV_per_atom": 0, "magnetic_order": "antiferromagnetic", "kind_of_order_is_decided_in_this_method": false}, "notes_on_the_results": {"notes": ["The plasma frequency is 4.47 eV in the ab plane and 3.19 along c, with a root mean square of 4.09. On their own k-mesh, these sums have 0.80 states per eV and atom at the Fermi level.", "The resistivity times λ is 9.22 × 10⁻¹⁶ Ω m² in the ab plane and 16.8 along c, with a harmonic mean of 10.8.", "The remaining notes are on the crystal's structure and ground state.", "The magnetic order is undecided, since the lowest states are too close to rank with confidence."]}, "run_times": {"this_property": ["r²SCAN single point with band energies, 14 runs (16 atoms, 392 k-points, spin-polarised): from 29 s (bands at 44 k-points) to 86 s (bands at 320 k-points) on 16 vCPUs (AMD EPYC), summing to 15 min.", "BoltzTraP2, band interpolation and Boltzmann transport, 5 runs (16 atoms): from 5 s (28 bands, 44 irreducible k-points) to 26 s (28 bands, 1,467 irreducible k-points) on 4 vCPUs (AMD EPYC), summing to 57 s.", "Together these used 4.1 vCPU-hours."]}}